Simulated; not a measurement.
{"formula": "La2NiRh3As4", "space_group": "P-4m2", "property": "relaxed structure and formation energy", "method": {"name": "r²SCAN", "program": "dft", "known_error": "On compounds other than oxides and halides in our tests, it missed measured formation enthalpies by 0.06 eV per atom and volumes by 1.6% on average. Its competing phases and elements may have used any of our builds. Put on one zero, their energies agreed within 0.13 meV per atom in nine of ten, but about one magnetic run in fifty ended in another state."}, "notes": ["A learned potential took the relaxation's first steps, and DFT finished it. No distortion of lower symmetry was looked for, except any that an order of spins or orbitals brings, so the crystal may be unstable against one.", "The hull is built from a list of measured and predicted phases of these elements, in the same method. Most of those were relaxed by a learned potential and then loosely by DFT, which in a few left the potential's cell as it was.", "In our tests the cohesive energies of 22 transition metals missed by 0.4 eV per atom on average, and a compound carries its elements' errors in proportion.", "The states at the Fermi level are averaged over about 0.1 eV.", "A label such as Rh1 counts that element's sites, in the structure's order.", "The formation energy is relative to double hcp La, ferromagnetic fcc Ni, fcc Rh and black As (not its usual form).", "Our list of phases has no other structure of this formula, so none was compared."], "structure": {"cell": {"a": 4.351, "c": 9.711}, "sites": [["La", "2g", 0, 0.5, 0.2504], ["Ni", "1a", 0, 0, 0], ["Rh", "1b", 0.5, 0.5, 0], ["Rh", "2g", 0, 0.5, 0.6168], ["As", "1c", 0.5, 0.5, 0.5], ["As", "1d", 0, 0, 0.5], ["As", "2g", 0, 0.5, 0.873]], "relaxed_in": "r²SCAN", "before_relaxation": {"source": "a calculated one from the Alexandria database", "space_group": "P-4m2", "cell": {"a": 4.355, "c": 9.868}, "sites": [["La", "2g", 0, 0.5, 0.2484], ["Ni", "1a", 0, 0, 0], ["Rh", "1b", 0.5, 0.5, 0], ["Rh", "2g", 0, 0.5, 0.6207], ["As", "1c", 0.5, 0.5, 0.5], ["As", "1d", 0, 0, 0.5], ["As", "2g", 0, 0.5, 0.872]]}}, "values": {"formation_energy_eV_per_atom": -1.003, "energy_above_hull_meV_per_atom": 34, "cohesive_energy_eV_per_atom": 5.03, "band_gap_eV": 0.0, "states_at_fermi_level_per_eV_per_atom": 0.61, "unenhanced_sommerfeld_coefficient_mJ_per_K2_per_mol_of_atoms": 1.43, "density_g_per_cm3": 8.53, "volume_Å3_per_atom": 18.39, "magnetic_order": "none", "list_of_orders": [{"order": "spins opposed in all of the Ni–Ni pairs at 9.85 Å (0.6 μB on Ni and 0.4 μB on Rh)", "energy_meV_per_magnetic_atom": -1.8}, {"order": "parallel spins (0.6 μB on Ni and 0.4 μB on Rh)", "energy_meV_per_magnetic_atom": 0}, {"order": "no moments", "energy_meV_per_magnetic_atom": 6.4}], "dimensions_of_bonding": 3, "is_polar": false, "nearest_neighbours_Å": {"Rh–As": 2.45, "Ni–As": 2.5, "La–As": 3.26}, "neighbours": {"La": "8 As (4 at 3.26 and 4 at 3.30 Å), 2 Ni at 3.26 Å and 7 Rh (2 at 3.26, 4 at 3.34 and 1 at 3.56 Å) [1 more As at 3.66 Å]", "Ni": "4 As at 2.50 Å, 4 Rh at 3.08 Å and 4 La at 3.26 Å [NiAs₄ tetrahedron, angles 104 to 121°]", "Rh1": "4 As at 2.50 Å, 4 Ni at 3.08 Å and 4 La at 3.26 Å [RhAs₄ tetrahedron, angles 104 to 121°]", "Rh2": "5 As (4 at 2.45 and 1 at 2.49 Å) and 5 La (4 at 3.34 and 1 at 3.56 Å) [distorted RhAs₅ square pyramid]", "As1 and As2": "4 Rh at 2.45 Å and 4 La at 3.26 Å", "As3": "3 Rh (1 at 2.49 and 2 at 2.50 Å), 2 Ni at 2.50 Å and 4 La at 3.30 Å"}, "shortest_distances_of_other_pairs_Å": {"Rh–Rh": 3.82}, "lowest_mixture_of_other_formulas": [{"formula": "LaRh2As2", "space_group": "P4/nmm", "share_of_atoms": 0.5, "formation_energy_eV_per_atom": -1.066, "structure_is_from": "the Materials Project"}, {"formula": "LaNiRhAs2", "space_group": "P4/nmm", "share_of_atoms": 0.5, "formation_energy_eV_per_atom": -1.009, "structure_is_from": "OQMD"}], "energy_above_that_mixture_meV_per_atom": 34}, "notes_on_the_results": {"notes": ["Through its 8 As, La shares faces with 4 La and 5 Rh, edges with 4 La, 2 Ni and 2 Rh, and corners with 4 La, 4 Ni and 8 Rh. Through its 4 As, Ni shares edges with 4 La and 4 Rh, and corners with 8 La, 4 Ni (Ni–As–Ni 121°) and 4 Rh. Through its 4 As, Rh1 shares edges with 4 La and 4 Ni, and corners with 8 La and 8 Rh (Rh–As–Rh 120 to 121°). Through its 5 As, Rh2 shares faces with 5 La, edges with 4 Rh, and corners with 4 La, 2 Ni and 6 Rh (Rh–As–Rh 120 to 125°).", "This is the lowest state found from 11 collinear starts. The list's distances and energies, per magnetic atom, are from rougher runs with fewer k-points, on the structure relaxed from parallel spins. With the two compared states relaxed and with the full k-points, this state lies 4.8 meV per magnetic atom below parallel spins. The atoms that count as magnetic here are all of the Ni and 1/3 of the Rh."]}, "run_times": {"relaxation_and_ground_state": ["The learned potential PET-OMat, first guess at the structure, which DFT may not use (10 atoms): 10 s on 4 vCPUs (AMD EPYC).", "r²SCAN single point, 9 runs (10 atoms): from 10 s (192 k-points, light settings) to 36 s (512 k-points) on 4 vCPUs, summing to 3.3 min.", "r²SCAN single point, 8 runs (spin-polarised): from 21 s (10 atoms, 486 k-points) to 67 s (40 atoms, 50 k-points, light settings) on 16 vCPUs (AMD EPYC), summing to 6.1 min.", "r²SCAN relaxation (10 atoms, 196 k-points, spin-polarised, 4 steps): 22 s on 16 vCPUs (AMD EPYC).", "r²SCAN relaxation (10 atoms, 196 k-points, 5 steps): 37 s on 4 vCPUs (AMD EPYC).", "r²SCAN single point, 4 runs (20 atoms, spin-polarised, light settings): from 97 s (128 k-points) to 3.7 min (100 k-points) on 16 vCPUs (AMD EPYC), summing to 10 min.", "r²SCAN single point with band energies (10 atoms, 256 k-points, bands at 126 k-points): 12 s on 16 vCPUs (AMD EPYC).", "Together these used 4.8 vCPU-hours."]}}